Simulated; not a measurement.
{"formula": "Ni4Ge3Si", "space_group": "P2_1/m", "property": "relaxed structure and formation energy", "method": {"name": "r²SCAN", "program": "dft", "known_error": "On alloys and other crystals with few anions or none in our tests, it missed measured formation enthalpies by 0.05 eV per atom and volumes by 1.5% on average. Its competing phases and elements may have used one too. Put on one zero, their energies agreed within 0.13 meV per atom in nine of ten, but about one magnetic run in fifty ended in another state."}, "notes": ["A learned potential took the relaxation's first steps, and DFT finished it. No distortion of lower symmetry was looked for, except any that an order of spins or orbitals brings, so the crystal may be unstable against one.", "The hull is built from a list of measured and predicted phases of these elements, in the same method. Most of those were relaxed by a learned potential and then loosely by DFT, which in a few left the potential's cell as it was.", "In our tests the cohesive energies of 22 transition metals missed by 0.4 eV per atom on average, and a compound carries its elements' errors in proportion.", "The states at the Fermi level are averaged over about 0.1 eV.", "A label such as Ni1 counts that element's sites, in the structure's order.", "The formation energy is relative to ferromagnetic fcc Ni, diamond Ge and diamond Si."], "values": {"formation_energy_eV_per_atom": -0.309, "energy_above_hull_meV_per_atom": 21, "cohesive_energy_eV_per_atom": 4.67, "band_gap_eV": 0.0, "states_at_fermi_level_per_eV_per_atom": 0.27, "unenhanced_sommerfeld_coefficient_mJ_per_K2_per_mol_of_atoms": 0.64, "density_g_per_cm3": 7.71, "volume_Å3_per_atom": 12.94, "magnetic_order": "none", "dimensions_of_bonding": 3, "is_polar": false, "nearest_neighbours_Å": {"Ni–Si": 2.26, "Ni–Ge": 2.32}, "neighbours": {"Ni1": "4 Ge (1 at 2.33, 1 at 2.43 and 2 at 2.45 Å), 2 Si at 2.33 Å and 4 Ni (1 at 2.63, 1 at 2.82 and 2 at 2.83 Å)", "Ni2": "4 Ge (1 at 2.32, 2 at 2.40 and 1 at 2.48 Å), 2 Si at 2.39 Å and 3 Ni (1 at 2.63 and 2 at 2.73 Å)", "Ni3": "1 Si at 2.26 Å, 5 Ge (2 at 2.38, 2 at 2.45 and 1 at 2.51 Å) and 4 Ni (1 at 2.68, 2 at 2.73 and 1 at 2.77 Å)", "Ni4": "5 Ge (1 at 2.33, 2 at 2.37 and 2 at 2.43 Å), 1 Si at 2.42 Å and 4 Ni (1 at 2.68, 1 at 2.77 and 2 at 2.84 Å)", "Ge1 and Ge2": "6 Ni at 2.33 to 2.51 Å and 2 Ge at 2.80 to 2.81 Å", "Ge3": "6 Ni at 2.32 to 2.45 Å and 2 Si at 2.78 Å", "Si": "6 Ni at 2.26 to 2.42 Å and 2 Ge at 2.78 Å"}, "shortest_distances_of_other_pairs_Å": {"Si–Si": 3.41}, "lowest_mixture_of_other_formulas": [{"formula": "NiGe", "space_group": "Pnma", "share_of_atoms": 0.5, "formation_energy_eV_per_atom": -0.263, "structure_is_from": "the Materials Project"}, {"formula": "Ni2Si", "space_group": "Pnma", "share_of_atoms": 0.375, "formation_energy_eV_per_atom": -0.529, "structure_is_from": "the Materials Project"}, {"formula": "Ge", "share_of_atoms": 0.125}], "energy_above_that_mixture_meV_per_atom": 21}, "structure": {"cell": {"a": 5.28, "b": 3.406, "c": 11.514, "beta": 90.03}, "sites": [["Ni", "2e", 0.001, 0.25, 0.0984], ["Ni", "2e", 0.482, 0.25, 0.1567], ["Ni", "2e", 0.502, 0.25, 0.6577], ["Ni", "2e", 0.9933, 0.25, 0.5986], ["Ge", "2e", 0.3103, 0.25, 0.4579], ["Ge", "2e", 0.3122, 0.25, 0.9554], ["Ge", "2e", 0.8114, 0.25, 0.2903], ["Si", "2e", 0.8144, 0.25, 0.7921]], "relaxed_in": "r²SCAN", "before_relaxation": {"source": "an ordered model of a disordered alloy, made by putting other elements into a structure from the Materials Project or the Crystallography Open Database and relaxing it with the learned potential PET-OMat", "space_group": "P2_1/m", "cell": {"a": 5.402, "b": 3.395, "c": 11.572, "beta": 90.05}, "sites": [["Ni", "2e", 0.0009, 0.25, 0.0982], ["Ni", "2e", 0.4767, 0.25, 0.1577], ["Ni", "2e", 0.5028, 0.25, 0.6583], ["Ni", "2e", 0.9913, 0.25, 0.5988], ["Ge", "2e", 0.3094, 0.25, 0.4591], ["Ge", "2e", 0.3117, 0.25, 0.955], ["Ge", "2e", 0.8096, 0.25, 0.2897], ["Si", "2e", 0.8158, 0.25, 0.7916]]}}, "notes_on_the_results": {"notes": ["Another structure of this formula, one from OQMD in space group Pm, is level with the crystal, and has nearly the same volume.", "No lower state came from starting with parallel spins."]}, "run_times": {"relaxation_and_ground_state": ["The learned potential PET-OMat, first guess at the structure, which DFT may not use (16 atoms): 8 s on 4 vCPUs (Intel Xeon).", "r²SCAN single point, 2 runs (16 atoms): 14 s (160 k-points, light settings) and 23 s (48 k-points, spin-polarised) on 4 vCPUs (AMD EPYC).", "r²SCAN single point, 3 runs (16 atoms): from 10 s (160 k-points, spin-polarised, light settings) to 16 s (420 k-points) on 16 vCPUs (AMD EPYC), summing to 39 s.", "r²SCAN relaxation, 2 runs (16 atoms): 20 s (192 k-points, 7 steps) and 31 s (420 k-points, 5 steps) on 16 vCPUs (AMD EPYC).", "r²SCAN single point with band energies (16 atoms, 216 k-points, bands at 299 k-points): 27 s on 16 vCPUs (AMD EPYC).", "Together these used 34 vCPU-minutes."]}}